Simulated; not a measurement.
{"formula": "Ba2IrN", "space_group": "I-42d", "property": "electric field gradients and quadrupole couplings", "method": {"name": "r²SCAN+rVV10", "program": "dft", "known_error": "These runs use's own PAW data, which differ from the ground state's."}, "notes": ["The gradients are for atoms at rest. Vzz is the tensor's principal value of largest size. A coupling is the size of eQVzz/h, for the isotope's tabulated quadrupole moment Q (Stone, IAEA, INDC(NDS)-0833, 2021).", "Spin–orbit coupling is left out, which can move the gradients at and beside Ir. In our tests it moved some heavy elements' by next to nothing, and Bi's in Bi₂Se₃ by over half."], "caution": "Some of these results are doubtful; see the notes after them.", "structure": {"cell": {"a": 11.274, "c": 3.782}, "sites": [["Ba", "8d", 0.4592, 0.25, 0.125], ["Ir", "4a", 0, 0, 0], ["N", "4b", 0, 0, 0.5]], "relaxed_in": "r²SCAN+rVV10", "starting_structure": "a calculated one from the Open Quantum Materials Database"}, "values": {"sites": {"Ba": {"Vzz_1e21_V_per_m2": -24.5, "asymmetry": 0.09, "isotope": "137Ba", "quadrupole_coupling_size_MHz": 140, "highest_NQR_line_MHz": 70.0}, "Ir": {"Vzz_1e21_V_per_m2": -56.7, "asymmetry": 0.0, "Vzz_axis": "along c (towards a neighbouring N)", "isotope": "191Ir", "quadrupole_coupling_size_MHz": 1119, "highest_NQR_line_MHz": 560}, "N": {"Vzz_1e21_V_per_m2": -4.1, "asymmetry": 0.0, "isotope": "14N", "quadrupole_coupling_size_MHz": 2.02, "highest_NQR_line_MHz": 1.52}}}, "ground_state": {"method": "r²SCAN+rVV10", "program": "dft", "energy_above_hull_meV_per_atom": 29, "magnetic_order": "none"}, "notes_on_the_results": {"notes": ["By Löwdin's projections in the DFT code, Ir's d orbitals hold 7.75 electrons, and dxy + dx²−y² − (dxz + dyz)/2 − dz² is +0.85, with z along the axis of Vzz. These counts move charge from anions to cations, so they compare only between sites with like neighbours, and to about 0.03 electron. A positive imbalance makes Vzz more positive, but uneven p orbitals, which aren't counted, often outweigh it.", "The gradient at Ir is less sure than the known error says.", "At Ba and N, a coarser mesh of k-points may change the gradient by up to a quarter, or by 0.04 × 10²¹ V/m² where it is small.", "The remaining notes are on the crystal's structure and ground state.", "The crystal lies 29 meV per atom above another structure of this formula, one from Alexandria in space group P4/mmm."]}, "run_times": {"this_property": ["r²SCAN+rVV10 single point with electric field gradients (8 atoms, 2,187 k-points): 97 s on 4 vCPUs (Intel Xeon).", "r²SCAN+rVV10 single point with electric field gradients on a coarser k-mesh as a check (8 atoms, 768 k-points): 68 s on 4 vCPUs (Intel Xeon).", "r²SCAN+rVV10 single point (8 atoms, 375 k-points): 31 s on 4 vCPUs (AMD EPYC).", "Together these used 13 vCPU-minutes."]}}